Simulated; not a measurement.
{"formula": "ScZrZnIn", "space_group": "Pmmm", "property": "orbital make-up of the electronic states", "method": {"name": "r²SCAN, with Löwdin's projections of the states", "program": "our DFT code", "known_error": "In our tests on 61 crystals, our DFT code and VASP agreed within 0.05 eV on a centre and 1 point on a share nine times in ten, but another choice of orbitals often changes a share by 10 to 60% of itself, and typically moves a centre by 0.1 eV, or by 0.3 for an early metal's d and 0.7 for a metal's p."}, "notes": ["Our DFT code projects the states on free atoms' orbitals, made orthogonal by Löwdin's method, and our own script averages over energy, so counts and shares are approximate.", "A shell's centre is the mean energy of the middle 80% of its filled states, over all its element's atoms, and its marks are the means around their 10% and 90% points. Its count includes its share of the bonds, so a formally empty shell has one too.", "In our tests against measurement (in arXiv:1505.05245 and arXiv:2007.11150), r²SCAN put the d states of Zn and Cd 1.6 to 3.2 eV too high.", "Energies are from the Fermi level, and states are counted down to −17 eV. A shell may have gaps between its marks, so its centre is a mean and needn't be a level. Weight in a distant band can pull a mark far out, and the centre too.", "Densities of states are of both spins, and are converged to about 5%, except beside narrow peaks and in dips. Those at the Fermi level are averaged over about 0.1 eV, so beside a steep edge they take in its tail.", "The rest of the states lies in shells that aren't named, such as most elements' outer s, or in no orbital, as between the atoms. Most metals' empty p shells aren't projected on, so their neighbours' counts and shares take in part of that weight.", "The d shell of Sc is wide enough to take in part of the neighbours' states, so its weight in the filled states and at the Fermi level can be too high.", "These states are calculated without spin–orbit coupling, which would split In 5p.", "The remaining notes are on the crystal's structure and ground state.", "r²SCAN can give a metal moments that are too large, or that the real one lacks, and can choose the wrong order."], "caution": "The crystal's structure or ground state is in some doubt; see the notes after the results.", "structure": {"cell": {"a": 4.19, "b": 4.405, "c": 4.411}, "sites": [["Sc", "1a", 0, 0, 0], ["Zr", "1g", 0, 0.5, 0.5], ["Zn", "1f", 0.5, 0.5, 0], ["In", "1d", 0.5, 0, 0.5]], "relaxed_in": "r²SCAN", "starting_structure": "a calculated one from the Alexandria database"}, "values": {"filled_shells": {"Sc 3d": {"electrons_per_atom": 1.9, "centre_eV": -1.59, "lower_mark_eV": -4.7, "upper_mark_eV": -0.3}, "Zr 4d": {"electrons_per_atom": 3.4, "centre_eV": -1.63, "lower_mark_eV": -4.7, "upper_mark_eV": -0.4}, "Zn 3d": {"electrons_per_atom": 9.9, "centre_eV": -7.16, "lower_mark_eV": -7.3, "upper_mark_eV": -7.0}, "In 5s": {"electrons_per_atom": 1.2, "centre_eV": -6.15, "lower_mark_eV": -7.8, "upper_mark_eV": -3.4}, "In 5p": {"electrons_per_atom": 2.8, "centre_eV": -2.45, "lower_mark_eV": -5.5, "upper_mark_eV": -0.8}}, "states_at_the_fermi_level_per_eV_per_atom": 0.43, "mean_states_per_eV_per_atom_in_ranges_from_the_fermi_level": {"−1.5 to 0 eV": 0.73, "−0.3 to 0 eV": 0.47, "0 to 0.3 eV": 0.45, "0 to 1.5 eV": 0.63}, "shares_at_the_fermi_level_percent": {"Sc 3d": 39, "Zr 4d": 36, "In 5p": 13, "Zn 3d": 1, "the rest": 10}, "states_at_the_fermi_level_per_eV_per_atom_of_its_element": {"Sc 3d": 0.67, "Zr 4d": 0.62, "Zn 3d": 0.009, "In 5s": 0.004, "In 5p": 0.22}}, "ground_state": {"method": "r²SCAN", "program": "our DFT code", "energy_above_hull_meV_per_atom": 48, "magnetic_order": "antiferromagnetic", "kind_of_order_is_decided_in_this_method": false}, "notes_on_the_results": {"notes": ["Within 1.5 eV of the Fermi level the density of states, per eV and atom and averaged over about 0.1 eV, is highest (0.98) at −1.40 eV. It stays above half of that from −2.23 to −0.18 eV, which reaches beyond those 1.5 eV. Within 1.5 eV of the Fermi level it is lowest (0.42) at +0.05 eV.", "The remaining notes are on the crystal's structure and ground state.", "The magnetic order is undecided, since the lowest states are too close to rank with confidence."]}, "run_times": {"this_property": ["Our DFT code, r²SCAN single point with density of states (8 atoms, 320 k-points, 1,800-point k-mesh for the density of states, spin-polarised): 33 s on 16 vCPUs (AMD EPYC)."]}}